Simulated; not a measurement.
{"reaction": "GaMe2(StBu) → GaMe2 + StBu", "what": "Loss of StBu from (tert-butanethiolato)dimethylgallium as a radical, in the gas", "ligands": {"Me": "methyl", "StBu": "tert-butanethiolato"}, "about": "Each species is calculated as one uncharged molecule in vacuum, in its lowest form found, whatever its form in a real solid, liquid or vapour. Molecules are chosen to fill series, and some have never been made.", "series": ["Loss of StBu from MMe2(StBu) as a radical, in the gas", "Loss of X from GaMe2X as a radical, in the gas"], "method": {"program": "The DFT code, in Gaussian basis sets, with all electrons and scalar relativity (X2C).", "structures": "Shapes, conformers and spins were searched with the learned potential OrbMol-v2. The lowest few of each spin were then relaxed in PBE0-D3(BJ), which also gave the harmonic vibrations. That used x2c-TZVPPall on C and H, and the energies' basis on other atoms.", "energies": "Single points on those structures, each with a search for lower electronic states, in x2c-TZVPPall (quadruple zeta from K on) with added diffuse functions, and with no counterpoise correction. Open shells are unrestricted, and so is a singlet where that lowers it. Each species has the spin that is lowest in ωB97M-V, which is the main method. ωB97M(2) is a double hybrid.", "CCSD(T)": "On restricted Hartree–Fock orbitals, in x2c-TZVPPall, plus MP2's change on going to x2c-QZVPPall with added diffuse functions. Hf to Hg instead have cc-pwCVTZ-PP and cc-pwCVQZ-PP, with core potentials. The valence is correlated, with any shells just under it, and the rest is frozen. It isn't extrapolated to a complete basis.", "thermal_terms": "An ideal gas at 1 bar, of rigid rotors with PBE0-D3(BJ)'s unscaled harmonic vibrations. The entropy of modes under about 100 cm⁻¹ is damped by Grimme's formula. Only one conformer counts, so entropies and free energies of floppy molecules are rough. All the methods share these terms, and the spin–orbit shift.", "charges_and_bond_orders": "Intrinsic charges and spin populations come from the DFT code's own form of intrinsic atomic orbitals, and bond orders are Wiberg–Mayer indices in similar orbitals.", "spin_orbit_coupling": "Only degenerate radicals' first-order lowering is counted, from their PBE0 orbitals, or for a free atom from the DFT code's built-in PBE atom."}, "check_against_measurements": "This reaction counts as unchecked, as the check had too few cases like it. On 36 measured main-group bond enthalpies (nearly all to H, halogens or alkyls, and none of them to Ga or In), ωB97M-V is off by a mean of 10 kJ/mol (3.1%), and passes the marks that were set beforehand.", "check_of_the_search": "Of 139 random reactions that were searched again, with 2.5 times the effort and other random starts, 0 of 263 species and 2 of 32 saddles came out over 4 kJ/mol lower. The largest fall in a barrier was 41 kJ/mol (13%). The reaction enthalpies moved by a mean of 0.1 kJ/mol (0.04%). That leaves out 1 whose repeat hadn't ended.", "products_less_reactants": {"enthalpy_at_298_K_kJ_per_mol": {"ωB97M-V": 350.2, "PBE0-D3(BJ)": 344.9, "r²SCAN-D4": 341.1, "ωB97M(2)": 356.2, "CCSD(T)": 356.7}, "agreement": "The 5 values agree on its sign. They span 16 kJ/mol, or 4% of ωB97M-V's.", "its_parts_kJ_per_mol": {"ωB97M-V electronic energy": 362.2, "spin–orbit shift": -2.2, "PBE0-D3(BJ) zero-point energy": -11.5, "heating to 298 K": 1.7}, "PBE0-D3(BJ)_entropy_at_298_K_J_per_mol_K": 185, "ωB97M-V_Gibbs_energy_at_1_bar_kJ_per_mol": {"298 K": 295, "500 K": 256, "700 K": 217}, "D3(BJ)_dispersion's_part_of_PBE0's_value_kJ_per_mol": 14.3}, "the_broken_bond_in_PBE0-D3(BJ)": {"ligand": "StBu", "distances_Å": {"Ga–S": 2.196}, "bond_order": 1.13, "relaxed_force_constant_N_per_m": 200, "ligand's_intrinsic_charge_e": -0.18, "ligand's_Bader_charge_e": -0.48, "electronic_energy_to_part_the_unrelaxed_fragments_kJ_per_mol": 359, "their_relaxation_afterwards_kJ_per_mol": {"the rest": -2, "the ligand": -1}}, "ceilings_on_the_rate": {"method": "A rough ceiling, as no path was searched: the equilibrium constant, times the rate at which the two products would rejoin if every collision of hard spheres 5 Å across did so, and at most kT/h. A barrier to rejoining, a change of spin or the need to line up makes the real rate lower, perhaps by powers of ten. It's the forward rate alone, in the high-pressure limit, so a small molecule at a reactor's pressure can be far slower, and a surface far faster. The rates aren't checked against measurements, and an error of 10 kJ/mol changes one 8-fold at 300 °C. The methods share their entropies, whose error can be tenfold too, and isn't in the spread.", "200 °C": {"log10_of_the_rate_per_s": {"ωB97M-V": -19.1, "PBE0-D3(BJ)": -18.5, "r²SCAN-D4": -18.1, "ωB97M(2)": -19.7, "CCSD(T)": -19.8}, "spread_across_methods_in_powers_of_ten": 1.7, "in_ωB97M-V": {"set_by": "the products' parting", "ΔH_kJ_per_mol": 349, "log10_of_the_prefactor_of_exp(−ΔH/RT)_per_s": 19.4}}, "300 °C": {"log10_of_the_rate_per_s": {"ωB97M-V": -12.3, "PBE0-D3(BJ)": -11.8, "r²SCAN-D4": -11.5, "ωB97M(2)": -12.9, "CCSD(T)": -12.9}, "spread_across_methods_in_powers_of_ten": 1.4, "in_ωB97M-V": {"set_by": "the products' parting", "ΔH_kJ_per_mol": 348, "log10_of_the_prefactor_of_exp(−ΔH/RT)_per_s": 19.4}}, "400 °C": {"log10_of_the_rate_per_s": {"ωB97M-V": -7.6, "PBE0-D3(BJ)": -7.2, "r²SCAN-D4": -6.9, "ωB97M(2)": -8.0, "CCSD(T)": -8.1}, "spread_across_methods_in_powers_of_ten": 1.2, "in_ωB97M-V": {"set_by": "the products' parting", "ΔH_kJ_per_mol": 347, "log10_of_the_prefactor_of_exp(−ΔH/RT)_per_s": 19.3}}}, "species": [{"species": "GaMe2(StBu)", "name": "(tert-butanethiolato)dimethylgallium", "formula": "C6H15GaS", "spin": "singlet", "starts_relaxed": {"by the learned potential": 32, "by DFT, until clearly higher": 1}, "in_PBE0-D3(BJ)": {"bonds_to_the_centre": [{"ligand": "Me", "count": 2, "distances_Å": {"Ga–C": 1.959}, "bond_order": 0.88, "relaxed_force_constant_N_per_m": 228, "ligand's_intrinsic_charge_e": -0.29}, {"ligand": "StBu", "count": 1, "distances_Å": {"Ga–S": 2.196}, "bond_order": 1.13, "relaxed_force_constant_N_per_m": 200, "ligand's_intrinsic_charge_e": -0.18}], "angles_degrees": {"C–Ga–C": [123], "C–Ga–S": [112, 125]}, "centre's_charge_e": {"intrinsic": 0.76, "Bader": 1.28}, "dipole_moment_D": 1.76, "highest_filled_level_eV": -6.73, "orbital_gap_eV": 6.23, "zero_point_energy_kJ_per_mol": 513.3, "entropy_at_298_K_J_per_mol_K": 468, "strongest_harmonic_infrared_bands_[cm⁻¹,km/mol]": [[592, 45], [784, 90], [1190, 59], [3042, 96], [3119, 60]], "atoms_Å": "Ga 0.000 0.000 0.000; C -1.295 1.440 -0.292; H -2.215 1.100 -0.766; H -1.542 1.915 0.659; H -0.847 2.199 -0.938; C 1.211 -0.055 1.534; H 1.793 0.867 1.589; H 0.634 -0.132 2.459; H 1.895 -0.901 1.479; C -0.745 -0.287 -3.497; C -0.889 -1.607 -2.756; C -2.310 -1.794 -2.247; C -0.514 -2.761 -3.678; S 0.309 -1.704 -1.350; H -1.015 0.558 -2.864; H 0.279 -0.145 -3.844; H -1.408 -0.278 -4.369; H -2.602 -0.987 -1.575; H -2.409 -2.737 -1.710; H -3.009 -1.801 -3.089; H -1.191 -2.779 -4.537; H 0.507 -2.652 -4.048; H -0.590 -3.718 -3.161"}}, {"species": "GaMe2", "name": "dimethylgallium", "formula": "C2H6Ga", "spin": "doublet", "⟨S²⟩_in_ωB97M-V": 0.752, "starts_relaxed": {"by the learned potential": 16, "by DFT, until clearly higher": 1}, "in_PBE0-D3(BJ)": {"bonds_to_the_centre": [{"ligand": "Me", "count": 2, "distances_Å": {"Ga–C": 1.987}, "bond_order": 0.91, "relaxed_force_constant_N_per_m": 194, "ligand's_intrinsic_charge_e": -0.29}], "angles_degrees": {"C–Ga–C": [119]}, "centre's_charge_e": {"intrinsic": 0.59, "Bader": 0.81}, "centre's_intrinsic_spin_population": 0.76, "dipole_moment_D": 0.6, "highest_filled_level_eV": -4.92, "orbital_gap_eV": 3.0, "zero_point_energy_kJ_per_mol": 183.1, "entropy_at_298_K_J_per_mol_K": 323, "strongest_harmonic_infrared_bands_[cm⁻¹,km/mol]": [[501, 15], [542, 47], [774, 46], [3034, 21], [3117, 23]], "atoms_Å": "Ga 0.000 0.000 0.000; C -1.288 1.513 0.033; H -2.284 1.221 0.361; H -0.901 2.288 0.702; H -1.352 1.936 -0.973; C 1.880 0.365 -0.533; H 2.501 -0.528 -0.547; H 2.306 1.087 0.170; H 1.880 0.819 -1.527"}}, {"species": "StBu", "name": "tert-butanethiyl radical", "formula": "C4H9S", "smiles": "CC(C)(C)[S]", "spin": "doublet", "⟨S²⟩_in_ωB97M-V": 0.753}], "run_times": ["search over shapes, conformers and spins, with the learned potential OrbMol-v2, 3 runs (9 to 23 atoms): 17 to 189 s each on 4 vCPUs (AMD EPYC).", "PBE0-D3(BJ) relaxations and vibrations, in the DFT code (23 atoms): 242 s on 8 vCPUs (AMD EPYC).", "single points in four functionals, with PBE0's charges and bond orders, in the DFT code (23 atoms): 183 s on 8 vCPUs (AMD EPYC).", "PBE0-D3(BJ) relaxations and vibrations, in the DFT code, 2 runs (9 to 14 atoms): 87 to 130 s each on 4 vCPUs (AMD EPYC).", "single points in four functionals, with PBE0's charges and bond orders, in the DFT code, 2 runs (9 to 14 atoms): 61 to 138 s each on 4 vCPUs (AMD EPYC).", "CCSD(T) in a triple-zeta basis, and MP2 in a quadruple-zeta one, in the DFT code (23 atoms): 563 s on 32 vCPUs (Intel Xeon).", "CCSD(T) in a triple-zeta basis, and MP2 in a quadruple-zeta one, in the DFT code (9 atoms): 42 s on 8 vCPUs (AMD EPYC).", "CCSD(T) in a triple-zeta basis, and MP2 in a quadruple-zeta one, in the DFT code (14 atoms): 287 s on 16 vCPUs (AMD EPYC).", "PBE0-D3(BJ) single points of the two unrelaxed fragments, in the DFT code (14 atoms): 14 s on 8 vCPUs (Intel Xeon)."]}